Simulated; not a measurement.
{"formula": "RhPdZn4", "space_group": "C2/m", "property": "electric field gradients and quadrupole couplings", "method": {"name": "r²SCAN", "program": "our DFT code", "known_error": "In our tests on 74 crystals, 83 quadrupole couplings of various elements lay typically 10% from the measured ones, and within 25% four times in five, though small ones can be far off."}, "notes": ["The gradients are for atoms at rest. Vzz is the tensor's principal value of largest size. A coupling is the size of eQVzz/h, for the isotope's tabulated quadrupole moment Q (Stone, IAEA, INDC(NDS)-0833, 2021). A site's number counts its element's sites in the structure's order.", "The gradient at Pd is what is left of large parts that cancel. In our repeats of gradients over 0.3 × 10²¹ V/m² that passed our other checks, our DFT code's and VASP's sizes differed by over a quarter at 3 of 36 sites of Pd and 12 of 55 of Pt."], "caution": "Some of these results are doubtful; see the notes after them.", "structure": {"cell": {"a": 8.555, "b": 3.594, "c": 5.683, "beta": 109.39}, "sites": [["Rh", "2a", 0, 0, 0], ["Pd", "2c", 0, 0, 0.5], ["Zn", "4i", 0.3357, 0, 0.163], ["Zn", "4i", 0.3368, 0, 0.6733]], "relaxed_in": "r²SCAN", "starting_structure": "a calculated one from the Alexandria database"}, "values": {"sites": {"Rh": {"Vzz_1e21_V_per_m2": -3.76, "asymmetry": 0.88}, "Pd": {"Vzz_1e21_V_per_m2": -7.34, "asymmetry": 0.4, "isotope": "105Pd", "quadrupole_coupling_size_MHz": 117, "highest_NQR_line_MHz": 34.1}, "Zn1": {"Vzz_1e21_V_per_m2": 3.04, "asymmetry": 0.62, "Vzz_axis": "towards a neighbouring Zn", "isotope": "67Zn", "quadrupole_coupling_size_MHz": 8.98, "highest_NQR_line_MHz": 2.53}, "Zn2": {"Vzz_1e21_V_per_m2": 2.45, "asymmetry": 0.0, "Vzz_axis": "at 66° to its shortest bond (to Rh)", "isotope": "67Zn", "quadrupole_coupling_size_MHz": 7.22, "highest_NQR_line_MHz": 2.17}}}, "ground_state": {"method": "r²SCAN", "program": "our DFT code", "energy_above_hull_meV_per_atom": 64, "magnetic_order": "none"}, "notes_on_the_results": {"notes": ["At Rh and Pd, a coarser mesh of k-points may change the gradient by up to a quarter, or by 0.04 × 10²¹ V/m² where it is small.", "Where the asymmetry is near 1, Vzz's sign and axis say little."]}, "run_times": {"this_property": ["Our DFT code, r²SCAN single point with electric field gradients, 2 runs (6 atoms): 20 s (2,304 k-points) and 37 s (5,400 k-points) on 16 vCPUs (AMD EPYC)."]}}